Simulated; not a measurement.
{"step": "AlCpI* → Al(Cp)* + I*", "abbreviations": {"Cp": "cyclopentadienyl, C5H5"}, "face": "θ-CuAl₂(101)", "about": "Part of a network of reactions for the thermal atomic layer deposition of CuAl2 on itself. The slab was cut from the crystal at rev-vdW-DF2's lattice (a = 6.044, c = 4.870 Å), and is 6.3 Å thick, with its lowest 42% of atoms held and Al and Cu outermost. In rev-vdW-DF2 its surface energy is 20% above that of the lowest face that was tried, (001), at chemical potentials midway between those of the film's equilibria with its two neighbouring solids. In rev-vdW-DF2's tests of this slab with Cl, CO and an adatom, a finer k-mesh than the energies' moved an energy of adsorption by up to 0.03 eV (2.5%), a wider cell (where the site was the same) by 0.01 eV (1.1%), and more held layers by 0.11 eV (10.4%), where the percentages are of those energies' mean size. By rev-vdW-DF2's static energies this ending would take up more Al even at the film's Al-poor limit, so a lone fragment here binds to a face that would probably be partly covered. The film is taken to be this form of the crystal, though it may grow in another, or be amorphous.", "method": "Plane-wave PAW DFT in our DFT code. rev-vdW-DF2 made the structures and vibrations, from starts that learned potentials proposed, and r²SCAN+rVV10, optB88-vdW and RPBE are single points on those structures. optB88-vdW is close kin to rev-vdW-DF2, so their agreement shows little, and RPBE has no dispersion, so it binds large fragments too weakly. A star marks what is adsorbed. Each fragment is alone in its cell on a clean face, where a film that grows is crowded and rough. Energies are electronic, with no zero-point energy unless they say so. The slab is Al48Cu24, with its lowest 30 atoms held, in a cell of 1.41 nm² by 25 Å, with a dipole correction. Its k-mesh is 2×2 shifted for structures and 3×3 shifted for energies, which are extrapolated from a Gaussian smearing of 0.2 eV. Each energy had a search for lower electronic states. rev-vdW-DF2's also tested for a magnet, and the other methods have spin only where it found one. Wavenumbers are with the slab held still, so by the reduced mass the stretch of a bond to one of its atoms is too low, by up to about half where that atom is much the lighter. Reactants and products are each at their lowest found, and apart, from runs that aren't among those timed here. Atoms count as bonded within 1.22 times the sum of their covalent radii plus 0.1 Å, and hollows of different stacking aren't told apart.", "search": "The learned potential PET-MAD began 18 scans and 40 guesses with the bonds half made, and refined the lowest, which it also tried at 24 other places. Another learned potential climbed from 32 copies of the lowest tops. DFT tried 3 of the lowest paths, and a lower one may exist. Moves between sites and conformers are taken to be faster than the step. One calculator jumped between all these structures, which is the likely cause of any warning on its trajectory's energy.", "known_errors": ["Against 15 barriers of small molecules on Ru, Rh, Ir and NiAl, derived from measurements (three are those of functionals that match molecular beams, one of them RPBE), the mean absolute error was 0.41 eV (46% of the mean size) in rev-vdW-DF2, 0.50 (55%) in r²SCAN+rVV10, 0.35 (39%) in optB88-vdW and 0.16 (18%) in RPBE. On average rev-vdW-DF2 put the 7 from the gas 0.56 eV (77%) too low, the 5 splittings on the surface 0.29 eV (31%) too low and the 3 recombinations 0.28 eV (22%) too high. In rev-vdW-DF2, 29 differences between them of over 0.2 eV (0.87 on average) were 58% off, and 86% had the right sign. So rev-vdW-DF2 missed our pass mark (0.2 eV and 25%, with differences under 50% off and 85% right in sign). RPBE met it. Trends between faces are barely tested. No measured case had a halogen, a precursor or a large ligand, or was on Mo or a silicide.", "In all 26 whole reactions that were checked against tabulated enthalpies (of metal halides, carbonyls and RuO₄), all four methods put the way from the gaseous precursor to the film too far uphill, by a mean 1.6 to 1.9 eV a molecule (47% to 57% of the mean size). Their spread doesn't show this error, and how it's shared among the steps is unknown.", "A random 162 steps were searched again on PET-MAD alone, about three times as hard and from another seed. In rev-vdW-DF2 its top was over 0.1 eV lower (about 14% of a typical barrier) in 24, and that much higher in 11. Only 10 of the lower ones were converged saddles that lead to the products, and those were at most 0.5 eV lower.", "As a test of the program alone, VASP made r²SCAN+rVV10 single points on the same structures for 1099 steps of smaller fragments without spin. Its barriers differed from our DFT code's by a mean 0.004 eV (0.6% of their mean size), and by at most 0.03."], "outcome": "The top is a saddle that was converged on DFT's forces, with a negative curvature along its mode. DFT relaxations from its two sides gave the structures before and after it. Those could stop at 0.05 eV/Å, so either may be a shelf and no true minimum.", "top_above_the_reactants_eV": {"r²SCAN+rVV10": 0.22, "optB88-vdW": 0.18, "RPBE": -0.01}, "reaction_energy_eV": {"rev-vdW-DF2": -0.33, "r²SCAN+rVV10": -0.38, "optB88-vdW": -0.24, "RPBE": -0.66, "range": "0.42 eV, 104% of their mean size (0.14 eV without RPBE)", "signs": "agree"}, "rates": {"about": "By transition-state theory, at kT/h over the highest in free energy of the top and the two sides, with no tunnelling, diffusion or count of equivalent paths. Where two fragments meet, a constant is per site, and is to be multiplied by both coverages. The adsorbate's atoms vibrate harmonically on a rigid slab, with imaginary modes and those under 50 cm⁻¹ raised to that, which understates the entropy of what is loosely bound.", "°C": [200, 300, 400], "forward": {"rev-vdW-DF2_zero_point_change_to_the_top_eV": 0.01, "rev-vdW-DF2_prefactor_over_the_top_at_300_°C_per_s": "4.4e+12", "log10_rate_constant_per_s": {"rev-vdW-DF2": [10.8, 11.1, 11.4], "r²SCAN+rVV10": [10.2, 10.6, 10.9], "optB88-vdW": [10.6, 11.0, 11.2], "RPBE": [12.6, 12.6, 12.6], "range": [2.4, 2.0, 1.7], "range_without_RPBE": [0.6, 0.5, 0.5]}}, "backward": {"rev-vdW-DF2_zero_point_change_to_the_top_eV": -0.01, "rev-vdW-DF2_prefactor_over_the_top_at_300_°C_per_s": "2.2e+12", "log10_rate_constant_per_s": {"rev-vdW-DF2": [7.2, 8.1, 8.7], "r²SCAN+rVV10": [6.1, 7.2, 8.0], "optB88-vdW": [7.9, 8.7, 9.3], "RPBE": [5.5, 6.7, 7.6], "range": [2.4, 2.0, 1.7], "range_without_RPBE": [1.8, 1.5, 1.3]}}}, "in_rev-vdW-DF2": {"apart": {"AlCpI*": "Al to 1 Al and 1 Cu; C to 1 Al", "Al(Cp)*": "Al to 3 Al and 1 Cu", "I*": "I to 1 Al and 1 Cu"}, "along_the_path": {"before": {"eV_against_the_top_on_the_structures_mesh": -0.18, "parting_Al1–I12_Å": 2.58, "bonded": "Al to 2 Al and 1 Cu; C to 1 Al"}, "top": {"eV_against_the_top_on_the_structures_mesh": 0.0, "parting_Al1–I12_Å": 2.96, "bonded": "Al to 1 Al and 1 Cu; I to 1 Al"}, "after": {"parting_Al1–I12_Å": 4.1, "bonded": "Al to 2 Al and 1 Cu; I to 2 Al and 1 Cu"}}, "at_the_top": {"bonds_to_the_slab_Å": {"Al1–Cu(s)": [2.35], "Al1–Al(s)": [3.11], "I12–Al(s)": [2.8]}, "own_bonds_Å": {"Al1–C2": 2.17, "Al1–C4": 2.47, "C2–C4": 1.42, "C4–C6": 1.41, "Al1–C8": 2.43, "C6–C8": 1.42, "Al1–C10": 2.16, "C2–C10": 1.44, "C8–C10": 1.42, "Al1–I12": 2.96}, "bader_charge_e": 0.06, "bader_charges_e": {"Al1": 1.51, "C2": -0.32, "C4": -0.14, "C6": -0.12, "C8": -0.15, "C10": -0.31, "I12": -0.71}, "work_function_eV": {"clean": 4.6, "with_it": 4.17}, "d_band_centre_of_the_bonded_atoms_when_clean_eV": -3.3, "largest_move_of_a_slab_atom_Å": 0.14, "wavenumbers_cm-1": "49i 23 28 40 56 79 92 104 124 174 210 451 580 599 774 778 809 830 836 869 890 994 1004 1052 1055 1113 1244 1331 1345 1419 1422 3111 3123 3138 3140 3156", "structure_Å": "Al1 0.00 0.00 1.90; C2 1.43 0.14 3.53; H3 1.90 1.11 3.64; C4 2.00 -1.02 2.94; H5 2.97 -1.06 2.44; C6 1.08 -2.09 3.07; H7 1.23 -3.10 2.69; C8 -0.07 -1.61 3.73; H9 -0.97 -2.18 3.95; C10 0.13 -0.24 4.04; H11 -0.55 0.41 4.60; I12 -0.98 2.75 2.35; Al(s) 1.26 1.04 -0.74; Cu(s) -0.76 -0.55 -0.25; Al(s) -2.09 1.60 0.05"}}, "run_times": ["a search for a fragment's poses with the learned potential PET-MAD (84 atoms): 888 s on 16 vCPUs (AMD EPYC).", "a search for a step's saddles with the learned potential PET-MAD (84 atoms): 547 s on 16 vCPUs (Intel Xeon).", "rev-vdW-DF2 search for a saddle and its ends in our DFT code, with the learned potential PET-MAD choosing the steps, 2 runs (84 atoms): 111 to 940 s each on 16 vCPUs (AMD EPYC, Intel Xeon).", "rev-vdW-DF2 relaxation of a slab in our DFT code (72 atoms): 53 s on 16 vCPUs (Intel Xeon).", "rev-vdW-DF2 single point on a slab in our DFT code, with a search for lower electronic states, 3 runs (72 to 84 atoms): 18 to 398 s each on 16 vCPUs (AMD EPYC, Intel Xeon).", "r²SCAN+rVV10 single point on a slab in our DFT code, with a search for lower electronic states, 2 runs (72 to 84 atoms): 277 to 322 s each on 16 vCPUs (Intel Xeon).", "optB88-vdW single point on a slab in our DFT code, with a search for lower electronic states, 2 runs (72 to 84 atoms): 32 to 48 s each on 16 vCPUs (AMD EPYC, Intel Xeon).", "RPBE single point on a slab in our DFT code, with a search for lower electronic states, 2 runs (72 to 84 atoms): 27 to 36 s each on 16 vCPUs (AMD EPYC).", "searches for saddles and their ends with a learned potential, and not DFT (84 atoms): 38 s on one shared H100.", "rev-vdW-DF2 force constants of an adsorbate by finite differences in our DFT code, 2 runs (84 atoms): 584 to 676 s each on 16 vCPUs (AMD EPYC, Intel Xeon)."]}